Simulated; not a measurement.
{"material": "amorphous SiO₂/largely crystalline HfO₂ with an oxide layer of 75% Gd and 25% Th", "family": "dipole layers between amorphous silica and largely crystalline hafnia", "design": {"dopant": "Gd", "codopant": "Th", "share": 25}, "added_cations_1e14_per_cm2": {"Gd": 5.44, "Th": 1.81}, "method": "Learned potentials made this structure. NEP89 quenched the two films, and PET-MAD relaxed them, and then, with every mass set to 25 u, melted the middle of the stack at 5000 K, held it at 3200 K for 4.5 ps, cooled it to 1400 K in 9 ps and then to 100 K, and relaxed it. r²SCAN in VASP at 420 eV (PAW, Γ point, dipole correction) then relaxed it for up to 12 steps, towards 0.12 eV/Å. Atoms tagged 0 stayed where the potentials put them, and those tagged 2 moved as one body. A threshold shift is the vacuum step of a blank, which is the same stack with a layer of HfO₂, less this stack's. The learned potential is poor for open 4f shells, so it melted Y in place of Gd, and only the DFT relaxation tells the two apart. There Gd is trivalent, with its 4f electrons held in the core, so their levels are left out of the gap. Our DFT code has no PAW file of Eu, Gd or Yb with 4f in the core, so VASP calculated these cells. The undoped ones are our DFT code's.", "check_against_measurements": "This method missed its check: for six elements, differences between mean shifts were 0.32 V off, where 0.25 was allowed and predicting no change gives 0.44. That supports a large change's direction, and not its size. The other quantities are unchecked. Measured with Gd alone, in other stacks: about −0.35 V from a cap of unknown dose, though +0.11 V without the gate's silicon overlayer (Caraveo-Frescas et al., Applied Physics Letters, 2012). No measured shift was compared for Th.", "limits": "There is no silicon channel, gate metal or fixed charge, and the layer was put at the interface by hand. The potentials have no explicit long-range electrostatics. PET-MAD's energies favour large dipoles more than r²SCAN's do, so it probably exaggerates differences between layers. The slab's free faces can set its gap. The melt's height is fixed by an assumed volume for each oxide, which the added thickness mostly repeats.", "note": "This is one small glass. Its step scatters from glass to glass by 0.6 to 1.2 V, depending on the layer, so only the mean of many is a prediction. A state's shares are of its weight inside VASP's PAW spheres, and another division would give other shares.", "zero_of_the_shifts": "The blank only adds HfO₂ to HfO₂, which should shift nothing, yet its vacuum step lies 0.26 ± 0.05 V from that of the stack with no layer, for an unknown cause. So the zero of these shifts is unsure by about that much, and those from the blank were mostly more negative than the measured ones.", "threshold_shift_of_all_cells_V": {"mean": -0.355, "standard_error": 0.073, "cells": 128, "mean_from_the_stack_with_no_layer": -0.09}, "r2SCAN": {"vacuum_step_hafnia_less_silica_eV": -1.769, "slab_gap_eV": 3.872, "highest_filled_state_shares": {"Si": 0.0, "O": 0.94, "Hf": 0.0, "Gd": 0.05, "Th": 0.0}, "lowest_empty_state_shares": {"Si": 0.0, "O": 0.15, "Hf": 0.81, "Gd": 0.0, "Th": 0.04}, "threshold_shift_V": 0.076, "largest_force_left_eV_per_angstrom": 0.208, "dopants": {"Gd": {"effective_coordination_number": 4.93, "oxygen_bond_angstrom": 2.265, "share_of_its_oxygens_on_Si": 0.52, "share_of_its_oxygens_on_Hf": 0.59}, "Th": {"effective_coordination_number": 5.6, "oxygen_bond_angstrom": 2.331, "share_of_its_oxygens_on_Si": 0.08, "share_of_its_oxygens_on_Hf": 0.92}}, "Si_O_Si_bridges": 40, "oxygens_on_one_Si": 16, "O_O_bonds": 0}, "structure_from_the_learned_potentials": {"cell_angstrom": [10.5, 10.5, 29.0], "elements": "Si O O O O O Si O O O O O Si Si O Si O O O Si O O O Si O Si Si Si O O Si Si O Si Si Si O O O Si Si O Si O O Si O O O O O Si O Si O O O O Si O Si O Si O O O O O O O O O O O O O O O Hf Hf O O O O O Hf Hf Hf Hf O O O O O O O Hf O Hf Hf O Hf O Hf Hf O O O O O Hf O O O O O O Hf O O O Hf O O Hf Hf O Hf O O Hf O Hf Hf O Hf O O O O O O Hf Hf O O O O O O O Gd Th Gd Th Gd Gd Gd O O O O Gd O O", "tags": "110111110011111110000100100001110110001000001000001010101010001011100111111222121221212111212211212222212221112112122112121111122212212211122211111111111111111111111", "positions_angstrom": [[10.011, 0.751, 11.425], [10.22, 5.016, 10.652], [5.498, 1.942, 7.639], [3.981, 8.583, 14.246], [4.88, 3.654, 12.944], [3.618, 7.503, 9.96], [2.455, 6.645, 9.267], [8.374, 2.656, 16.14], [8.62, 5.064, 6.539], [3.021, 6.167, 7.845], [6.976, 2.171, 13.692], [7.956, 5.031, 11.836], [4.643, 8.646, 10.33], [5.0, 4.9, 14.03], [1.197, 6.41, 12.476], [7.642, 5.534, 19.113], [4.582, 6.254, 13.214], [2.45, 4.68, 5.636], [6.457, 4.384, 7.868], [3.416, 8.642, 6.1], [3.221, 0.674, 7.279], [8.208, 5.721, 9.108], [1.993, 8.897, 6.896], [6.089, 3.212, 6.816], [6.664, 6.751, 18.988], [8.752, 9.887, 7.161], [2.376, 6.126, 6.33], [6.188, 8.374, 7.651], [5.011, 3.895, 5.813], [3.805, 1.835, 9.765], [1.117, 5.222, 11.388], [3.755, 0.999, 11.142], [9.232, 0.253, 5.861], [8.76, 5.783, 10.649], [1.452, 2.38, 12.908], [0.744, 7.982, 7.422], [3.233, 3.182, 7.631], [9.786, 8.64, 7.333], [1.12, 7.536, 8.958], [7.53, 5.58, 7.655], [8.826, 3.444, 6.44], [0.48, 1.343, 7.479], [0.002, 1.269, 5.919], [3.533, 9.895, 5.07], [2.22, 5.381, 10.224], [3.462, 3.5, 6.032], [7.404, 2.807, 5.969], [4.726, 8.61, 7.033], [8.807, 0.345, 8.48], [3.287, 2.171, 5.125], [6.257, 9.872, 15.972], [3.953, 1.818, 8.18], [0.509, 10.008, 11.617], [2.821, 0.724, 5.672], [1.536, 3.94, 12.362], [9.991, 2.781, 5.512], [3.77, 9.976, 10.59], [9.069, 2.975, 7.982], [5.042, 7.812, 13.336], [6.768, 6.92, 7.233], [9.789, 1.638, 8.539], [0.836, 6.633, 6.492], [5.392, 2.163, 13.298], [7.237, 9.408, 6.987], [2.533, 1.486, 12.08], [10.303, 1.684, 10.068], [10.425, 1.848, 12.669], [3.229, 7.18, 5.419], [1.272, 0.677, 5.158], [6.779, 4.215, 19.507], [6.562, 8.005, 13.846], [5.928, 8.673, 9.282], [10.018, 4.702, 14.934], [1.275, 5.421, 19.787], [8.296, 0.784, 18.073], [10.093, 5.461, 23.881], [2.036, 5.467, 23.92], [7.604, 3.719, 22.112], [2.693, 5.646, 18.347], [0.888, 0.211, 23.501], [9.071, 8.536, 13.506], [10.13, 3.71, 21.924], [2.037, 8.96, 23.921], [3.989, 5.514, 20.184], [4.837, 5.473, 23.862], [9.565, 0.108, 19.499], [3.468, 8.966, 22.386], [10.083, 4.982, 16.885], [5.026, 7.525, 19.784], [4.141, 0.042, 18.028], [4.839, 1.972, 23.864], [1.173, 8.706, 19.606], [10.13, 7.213, 21.924], [4.879, 7.218, 21.904], [0.228, 6.722, 17.854], [6.184, 1.889, 19.651], [8.721, 5.468, 22.408], [1.664, 4.784, 16.781], [8.72, 1.969, 22.408], [0.888, 7.213, 23.503], [7.606, 7.22, 22.113], [6.129, 0.221, 23.496], [4.838, 8.97, 23.86], [2.149, 10.23, 18.562], [0.889, 3.712, 23.503], [2.35, 0.213, 22.103], [4.878, 3.716, 21.908], [3.8, 4.626, 15.102], [0.935, 0.981, 19.706], [3.653, 9.116, 20.243], [6.13, 3.72, 23.496], [8.944, 7.907, 16.391], [0.557, 9.864, 15.031], [7.278, 5.47, 23.925], [3.575, 1.992, 20.29], [2.352, 3.716, 22.106], [10.093, 8.969, 23.88], [0.432, 8.371, 16.446], [8.227, 4.978, 17.703], [2.039, 1.962, 23.92], [6.204, 9.142, 19.71], [6.13, 7.22, 23.493], [0.054, 10.109, 17.724], [8.521, 0.289, 15.132], [7.727, 2.678, 18.238], [7.919, 8.886, 15.116], [1.144, 7.182, 15.057], [3.469, 1.965, 22.389], [7.28, 1.972, 23.93], [7.602, 0.222, 22.114], [4.88, 3.508, 19.812], [7.278, 8.972, 23.926], [3.468, 5.468, 22.388], [5.114, 0.209, 19.795], [2.349, 7.216, 22.101], [8.72, 8.971, 22.407], [9.042, 8.802, 20.226], [10.145, 3.238, 17.966], [3.67, 3.891, 18.225], [4.877, 0.219, 21.907], [10.098, 1.962, 23.877], [10.128, 0.209, 21.921], [10.456, 7.27, 19.854], [6.809, 1.345, 15.645], [8.481, 0.303, 11.509], [5.093, 1.185, 12.043], [9.048, 2.063, 20.213], [2.291, 8.913, 17.065], [5.361, 8.342, 11.764], [8.919, 7.359, 10.913], [5.981, 2.447, 17.125], [0.666, 8.527, 13.157], [10.423, 1.277, 16.03], [1.711, 5.221, 14.432], [0.713, 3.121, 19.925], [8.168, 4.11, 13.746], [7.774, 8.82, 11.801], [4.332, 8.88, 16.42], [4.809, 1.629, 14.742], [8.878, 5.693, 20.178], [6.464, 4.952, 14.648], [4.028, 7.15, 18.009], [3.537, 2.676, 16.318], [1.705, 2.527, 14.509], [1.947, 1.412, 17.17]]}, "structure_after_r2SCAN": {"cell_angstrom": [10.5, 10.5, 29.0], "elements": "Si O O O O O Si O O O O O Si Si O Si O O O Si O O O Si O Si Si Si O O Si Si O Si Si Si O O O Si Si O Si O O Si O O O O O Si O Si O O O O Si O Si O Si O O O O O O O O O O O O O O O Hf Hf O O O O O Hf Hf Hf Hf O O O O O O O Hf O Hf Hf O Hf O Hf Hf O O O O O Hf O O O O O O Hf O O O Hf O O Hf Hf O Hf O O Hf O Hf Hf O Hf O O O O O O Hf Hf O O O O O O O Gd Th Gd Th Gd Gd Gd O O O O Gd O O", "tags": "110111110011111110000100100001110110001000001000001010101010001011100111111222121221212111212211212222212221112112122112121111122212212211122211111111111111111111111", "positions_angstrom": [[10.084, 0.845, 11.398], [10.242, 5.03, 10.721], [5.498, 1.942, 7.639], [4.174, 8.712, 14.169], [5.078, 3.685, 12.938], [3.644, 7.532, 9.948], [2.481, 6.671, 9.256], [8.612, 2.826, 15.824], [8.62, 5.064, 6.539], [3.021, 6.167, 7.845], [7.196, 2.194, 13.554], [7.951, 5.289, 11.817], [4.701, 8.637, 10.341], [5.21, 4.926, 14.029], [1.328, 6.479, 12.414], [7.932, 5.894, 18.939], [4.718, 6.306, 13.288], [2.45, 4.68, 5.636], [6.457, 4.384, 7.868], [3.416, 8.642, 6.1], [3.221, 0.674, 7.279], [8.242, 5.733, 9.088], [1.993, 8.897, 6.896], [6.089, 3.212, 6.816], [6.947, 7.098, 19.117], [8.752, 9.887, 7.161], [2.376, 6.126, 6.33], [6.188, 8.374, 7.651], [5.011, 3.895, 5.813], [3.835, 1.811, 9.761], [1.18, 5.261, 11.369], [3.85, 1.011, 11.15], [9.232, 0.253, 5.861], [8.827, 5.884, 10.602], [1.572, 2.458, 12.865], [0.744, 7.982, 7.422], [3.233, 3.182, 7.631], [9.786, 8.64, 7.333], [1.139, 7.553, 8.96], [7.53, 5.58, 7.655], [8.826, 3.444, 6.44], [0.48, 1.343, 7.479], [0.002, 1.269, 5.919], [3.533, 9.895, 5.07], [2.248, 5.391, 10.179], [3.462, 3.5, 6.032], [7.404, 2.807, 5.969], [4.726, 8.61, 7.033], [8.807, 0.345, 8.48], [3.287, 2.171, 5.125], [6.613, 9.951, 15.92], [3.953, 1.818, 8.18], [0.606, 10.113, 11.478], [2.821, 0.724, 5.672], [1.66, 3.993, 12.303], [9.991, 2.781, 5.512], [3.85, 9.966, 10.664], [9.069, 2.975, 7.982], [5.221, 7.858, 13.324], [6.768, 6.92, 7.233], [9.789, 1.638, 8.539], [0.836, 6.633, 6.492], [5.598, 2.178, 13.23], [7.237, 9.408, 6.987], [2.65, 1.513, 12.106], [10.325, 1.774, 10.047], [10.538, 1.922, 12.645], [3.229, 7.18, 5.419], [1.272, 0.677, 5.158], [7.098, 4.529, 19.247], [6.748, 8.095, 13.82], [5.963, 8.684, 9.274], [10.22, 5.019, 14.799], [1.607, 5.918, 19.665], [8.671, 1.172, 17.897], [10.355, 5.86, 23.7], [2.298, 5.866, 23.74], [7.866, 4.117, 21.932], [3.003, 5.969, 18.203], [1.15, 0.61, 23.32], [9.261, 8.679, 13.379], [10.392, 4.109, 21.743], [2.299, 9.359, 23.74], [4.272, 5.888, 20.028], [5.099, 5.872, 23.682], [9.903, 0.482, 19.403], [3.73, 9.364, 22.205], [10.21, 5.75, 16.624], [5.259, 7.917, 19.609], [4.334, 0.608, 17.817], [5.101, 2.371, 23.683], [1.261, 9.386, 19.664], [10.392, 7.611, 21.744], [5.14, 7.616, 21.723], [0.532, 7.3, 17.824], [6.455, 2.255, 19.427], [8.983, 5.867, 22.228], [1.758, 5.211, 16.791], [8.982, 2.367, 22.227], [1.15, 7.612, 23.322], [7.868, 7.619, 21.932], [6.391, 0.62, 23.315], [5.099, 9.369, 23.679], [2.359, 10.693, 18.47], [1.151, 4.111, 23.322], [2.612, 0.612, 21.922], [5.14, 4.115, 21.727], [4.044, 4.615, 15.12], [1.162, 1.54, 19.493], [3.878, 9.529, 20.044], [6.392, 4.118, 23.315], [9.394, 7.754, 16.056], [0.906, 10.111, 14.851], [7.539, 5.869, 23.744], [3.925, 2.355, 20.132], [2.614, 4.115, 21.925], [10.355, 9.368, 23.699], [0.817, 8.742, 16.302], [8.372, 5.577, 17.418], [2.301, 2.361, 23.74], [6.343, 9.548, 19.252], [6.392, 7.619, 23.312], [0.294, 10.396, 17.573], [8.833, 0.292, 15.106], [8.005, 3.005, 17.986], [8.195, 8.895, 15.029], [1.465, 7.37, 15.048], [3.731, 2.364, 22.208], [7.542, 2.371, 23.75], [7.864, 0.621, 21.933], [5.187, 3.895, 19.67], [7.539, 9.37, 23.746], [3.73, 5.866, 22.207], [5.336, 0.636, 19.598], [2.611, 7.614, 21.92], [8.982, 9.37, 22.226], [9.235, 9.2, 20.087], [10.093, 3.839, 17.767], [3.981, 4.226, 18.088], [5.139, 0.617, 21.726], [10.359, 2.361, 23.696], [10.39, 0.608, 21.741], [10.754, 7.762, 19.737], [7.137, 1.399, 15.506], [8.556, 0.401, 11.506], [5.228, 1.228, 11.973], [9.263, 2.428, 20.068], [2.562, 9.244, 17.101], [5.473, 8.288, 11.731], [9.109, 7.464, 10.749], [6.302, 2.608, 16.891], [0.896, 8.649, 13.03], [10.64, 1.573, 15.871], [1.976, 5.335, 14.4], [0.74, 3.707, 19.624], [8.403, 4.187, 13.652], [7.894, 8.872, 11.684], [4.59, 9.207, 16.306], [5.077, 1.579, 14.67], [9.225, 5.991, 19.966], [6.692, 5.037, 14.589], [4.337, 7.456, 17.836], [3.948, 2.688, 16.376], [1.819, 2.671, 14.452], [2.094, 1.747, 17.076]]}, "run_times": ["melt and quench of 2 cells with the learned potential PET-MAD, 64 runs (165 atoms): 2,091 to 6,829 s each on 4 vCPUs (AMD EPYC, Intel Xeon).", "r²SCAN relaxation in VASP, 128 runs (165 atoms): 1,042 to 4,880 s each on 16 vCPUs (AMD EPYC, Intel Xeon).", "HSE06 single point in VASP, 4 runs (165 atoms): 1,781 to 2,546 s each on 16 vCPUs (AMD EPYC)."]}